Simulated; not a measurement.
{"formula": "BiCdPuO6", "space_group": "P-31c", "property": "electric field gradients and quadrupole couplings", "method": {"name": "r²SCAN+U (U = 1 eV on Pu)", "program": "dft", "known_error": "In our tests on 74 crystals, none a known magnet or with a U, 83 quadrupole couplings lay typically 10% from the measured ones, but small ones can be far off, and in four salts with nearly degenerate d orbitals Fe's Mössbauer splittings were mostly 1.6 to 3 times too large."}, "notes": ["The gradients are for atoms at rest. Vzz is the tensor's principal value of largest size. A coupling is the size of eQVzz/h, for the isotope's tabulated quadrupole moment Q (Stone, IAEA, INDC(NDS)-0833, 2021, and for Bi arXiv:2503.19488). The gradients are calculated with harder PAW data than usual, which can change the gradients at elements other than Bi by about a tenth.", "Spin–orbit coupling is left out, which can move the gradients at and beside Bi and Pu. In our tests it moved some heavy elements' by next to nothing, and Bi's in Bi₂Se₃ by over half.", "The gradients are those of the magnetic state, whose order, uneven filling of the orbitals or slight distortion can give a site a gradient or an asymmetry that the structure's symmetry forbids. Where it makes a site's atoms differ, the largest is given. An NQR line leaves out the hyperfine field of that order, which would split it.", "The remaining notes are on the crystal's structure and ground state.", "With spin–orbit coupling a gap in r²SCAN+U is usually too narrow, so it needn't be nearer the real one than the gap without.", "r²SCAN+U can choose the wrong magnetic order, or give one to a crystal that really has none."], "caution": "The crystal's structure or ground state is in some doubt; see the notes after the results.", "structure": {"cell": {"a": 5.792, "c": 9.048}, "sites": [["Bi", "2c", "1/3", "2/3", 0.25], ["Cd", "2b", 0, 0, 0], ["Pu", "2d", "2/3", "1/3", 0.25], ["O", "12i", 0.0428, 0.3722, 0.6302]], "relaxed_in": "r²SCAN+U (U = 1 eV on Pu)", "starting_structure": "a calculated one from the Alexandria database"}, "values": {"sites": {"Bi": {"Vzz_1e21_V_per_m2": 6.71, "asymmetry": 0.0, "Vzz_axis": "along c", "isotope": "209Bi", "quadrupole_coupling_size_MHz": 68.4, "highest_NQR_line_MHz": 11.4}, "Cd": {"Vzz_1e21_V_per_m2": 4.81, "asymmetry": 0.0}, "Pu": {"Vzz_1e21_V_per_m2": null}, "O": {"Vzz_1e21_V_per_m2": -5.47, "asymmetry": 0.54, "isotope": "17O", "quadrupole_coupling_size_MHz": 3.38, "highest_NQR_line_MHz": 0.966}}}, "ground_state": {"method": "r²SCAN+U", "program": "dft", "energy_above_hull_meV_per_atom": 179, "magnetic_order": "antiferromagnetic"}, "notes_on_the_results": {"notes": ["In 10²¹ V/m², Vzz comes out as +14.7 (asymmetry 0.01) at Pu. That isn't given as a value, since the f shell may be partly filled, and this calculation can't be relied on for which of its orbitals are filled.", "By Löwdin's projections, Bi's p orbital along the axis of Vzz holds 0.49 electrons, and the two across it 0.49 each on average. These counts move charge from anions to cations, so they compare only between sites with like neighbours, and to about 0.03 electron. In our tests an imbalance of under 0.2 electron followed the gradient poorly.", "The remaining notes are on the crystal's structure and ground state.", "The ground state's moments on plutonium are the spins alone, without the orbital moments that spin–orbit coupling brings. The real moments on plutonium, and their order, may be quite different, or they may vanish.", "The electrons with a U may settle in several states, and this is the lowest that a search found in this cell.", "The ground state's band edges weren't searched for again with spin–orbit coupling, so its gap with that may be too wide."]}, "run_times": {"this_property": ["r²SCAN+U single point with electric field gradients (36 atoms, 96 k-points, spin-polarised, 800 eV cutoff): 5.8 min on 16 vCPUs (AMD EPYC).", "r²SCAN+U single point (36 atoms, 96 k-points, spin-polarised): 3.2 min on 16 vCPUs (Intel Xeon).", "Together these used 2.4 vCPU-hours."]}}